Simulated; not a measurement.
{"formula": "C12H32O22Yb2", "space_group": "P-1", "property": "refractive index and optical absorption", "method": {"name": "r²SCAN+rVV10 by independent particles, moved to HSE06's gap, without excitons, local fields, phonons or spin–orbit coupling", "program": "dft", "known_error": "We have no test on compounds of ytterbium, and in our tests on 54 other crystals with direct gaps over 1.2 eV, it missed the refractive index measured below the gap by 3% on average."}, "notes": ["Spin–orbit coupling, which is left out, splits a partly filled f shell, and may change the gap and this spectrum markedly.", "The onsets share the error of HSE06's gap. We have no test on such magnets, and in our tests on 44 magnetic insulators of 3d metals HSE06 missed the measured gap by 0.7 eV on average.", "Coordinates of k are in the reciprocal axes of the conventional cell.", "The remaining notes are on the crystal's structure and ground state.", "r²SCAN binds trivalent Yb too weakly, by about 0.6 eV for each Yb atom beyond its usual error, and divalent YbCl₂ by 0.4, in our tests against measurement. It also puts Yb's filled 4f levels too high, which narrows the gap of a compound of divalent Yb or closes it.", "Beside the open 4f shell of trivalent Ce, Eu or Yb, the gap in r²SCAN+rVV10 usually opens at the 4f levels, and was 4 to 8 times too narrow in our tests on five oxides.", "With spin–orbit coupling a gap in r²SCAN+rVV10 is usually too narrow, so it needn't be nearer the real one than the gap without.", "r²SCAN+rVV10 can choose the wrong magnetic order, or give one to a crystal that really has none."], "caution": "Some of these results are doubtful; see the notes after them.", "structure": {"cell": {"a": 6.382, "b": 9.516, "c": 10.291, "alpha": 78.79, "beta": 89.67, "gamma": 69.85}, "sites": [["Yb", "2i", 0.1183, 0.375, 0.1801], ["H", "2i", 0.0254, 0.8354, 0.6269], ["H", "2i", 0.1034, 0.298, 0.6428], ["H", "2i", 0.0942, 0.8519, 0.1547], ["H", "2i", 0.1275, 0.2181, 0.4602], ["H", "2i", 0.2025, 0.0112, 0.6263], ["H", "2i", 0.2343, 0.9818, 0.9573], ["H", "2i", 0.2803, 0.5144, 0.5693], ["H", "2i", 0.3564, 0.1832, 0.6358], ["H", "2i", 0.344, 0.4558, 0.8929], ["H", "2i", 0.3219, 0.6835, 0.1646], ["H", "2i", 0.3548, 0.5737, 0.7652], ["H", "2i", 0.3044, 0.914, 0.4281], ["H", "2i", 0.3622, 0.8404, 0.6479], ["H", "2i", 0.3199, 0.6587, 0.4495], ["H", "2i", 0.3396, 0.9876, 0.2853], ["H", "2i", 0.4419, 0.9051, 0.0877], ["C", "2i", 0.0859, 0.7314, 0.0024], ["C", "2i", 0.2127, 0.7829, 0.0944], ["C", "2i", 0.2925, 0.4749, 0.3763], ["C", "2i", 0.3439, 0.8745, 0.0182], ["C", "2i", 0.3746, 0.5344, 0.4828], ["C", "2i", 0.4954, 0.2119, 0.0702], ["O", "2i", 0.0375, 0.8004, 0.8841], ["O", "2i", 0.025, 0.6162, 0.0448], ["O", "2i", 0.0823, 0.2189, 0.3678], ["O", "2i", 0.087, 0.5297, 0.3376], ["O", "2i", 0.1954, 0.2022, 0.6177], ["O", "2i", 0.2273, 0.9141, 0.5986], ["O", "2i", 0.2656, 0.5139, 0.8057], ["O", "2i", 0.3628, 0.8896, 0.3439], ["O", "2i", 0.4239, 0.3579, 0.0447], ["O", "2i", 0.4221, 0.3709, 0.3219], ["O", "2i", 0.4219, 0.1429, 0.1665]], "relaxed_in": "r²SCAN+rVV10", "starting_structure": "a measured one from the Crystallography Open Database"}, "values": {"refractive_index_at_long_wavelengths": 1.51, "electronic_permittivity": 2.29, "refractive_index_at_589_nm": 1.52, "refractive_index_at_589_nm_by_polarisation": {"at 20° from a": 1.51, "at 41° from c": 1.52, "at 46° from b": 1.54}, "birefringence_at_long_wavelengths": 0.032, "birefringence_at_589_nm": 0.033, "abbe_number": 90, "onset_of_direct_absorption_at_1_per_μm_eV": 4.9, "onset_above_band_gap_eV": 0.0, "onset_of_direct_absorption_at_10_per_μm_eV": 9.89, "direct_absorption_at_589_nm_per_μm": 0, "efficiency_of_an_ideal_solar_cell_0.5_μm_thick_by_direct_absorption_percent": 0.0}, "ground_state": {"method": "r²SCAN+rVV10", "program": "dft", "energy_above_hull_meV_per_atom": 57, "magnetic_order": "ferromagnetic", "kind_of_order_is_decided_in_this_method": false}, "notes_on_the_results": {"notes": ["The shift to HSE06's gap, of 3.90 eV, is probably set by d or f levels. It would then be false for the other transitions, and this spectrum far from the real one.", "Every transition is moved up by 3.90 eV, which makes the least direct gap 4.90 eV, as in HSE06. That is also its band gap.", "The transition across r²SCAN+rVV10's least direct gap, at the zone-boundary point k = (0.5, 0, −0.5), is forbidden or nearly so: its Kane energy 2|p|²/m is under 0.01 eV. No transition at that point up to 3.0 eV higher has a mean Kane energy of 1 eV.", "Some polarisation reaches 1 per μm at 4.90 eV, and each has done so by 5.03 eV. But they don't all reach it at once until 5.43 eV.", "Up to 12 eV, the mean ε₂, smoothed by 0.1 eV, has peaks of 0.25 at 5.6 eV and 2.2 at 10.6 eV.", "The shift exceeds the gap that it corrects, so the strength of the absorption near the edge is uncertain. Where that absorption is strong, the index is uncertain too, even at long wavelengths. In a magnet one shift for all transitions is crude, and those within an ion's own shell, which colour many such crystals, are missing. Local fields would lower the index and the absorption most for light polarised perpendicular to its layers. In our tests on four layered semiconductors, that index less the one within the layers was 0.2 to 0.6 too high, so a large birefringence may be half the real one, and a small one many times too small or of the wrong sign. r²SCAN+rVV10 misplaces the f levels of Yb, so the transitions from or to them are unreliable.", "The remaining notes are on the crystal's structure and ground state.", "Its volume ends 6% smaller than in the measured structure from which it began. The calculation leaves out thermal and zero-point expansion.", "The magnetic order is undecided, since the lowest states are too close to rank with confidence."]}, "run_times": {"this_property": ["HSE06 single point with band energies (68 atoms, 18 k-points, bands at 8 k-points, spin-polarised): 48 min on 32 vCPUs (AMD EPYC).", "r²SCAN+rVV10 single point with independent-particle optics, 2 runs (68 atoms, 72 k-points, spin-polarised): 6.1 min (1 k-point for the optics, 90 empty bands) and 70 min (160 empty bands, k·p interpolation between the k-points) on 16 vCPUs (AMD EPYC).", "Together these used 46 vCPU-hours."]}}